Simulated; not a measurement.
{"property": "adsorption energy", "adsorbate": "AlCl3", "adsorbate_name": "aluminium trichloride", "adsorbate_formula": "AlCl3", "surface": "bare rutile TiO₂(110)", "series": ["Adsorption of the methylaluminium chlorides on bare rutile TiO₂(110), changing the number of Cl", "Adsorption of compounds of Al on bare rutile TiO₂(110), changing the ligands", "Adsorption of AlCl3 on the bare (110) faces of rutile oxides, changing the metal", "Adsorption of AlCl3 on bare TiO₂ and SrTiO₃, changing the form and face", "Adsorption of AlCl3 on rutile TiO₂(110), changing how the surface is ended"], "definition": "The energy of the slab with one adsorbate, less those of the relaxed clean slab and the free adsorbate, so that a negative one means binding. It has no zero-point, thermal or spin–orbit term.", "method": "Plane-wave PAW DFT, with a dipole correction and Gaussian smearing of 0.01 eV, extrapolated to none. r²SCAN+rVV10 relaxed the slabs at a cutoff of 570 eV with a shifted 2×2 mesh. rev-vdW-DF2, RPBE-D3, HSE06-D3 and ωB97M-V are self-consistent single points on those structures, at 510 eV (570 for ωB97M-V). D3 is the dftd3 library's, with zero damping for RPBE and Becke–Johnson damping for HSE06. The free adsorbate is in a box, at Γ. The DFT code's cutoffs are the middle of a smooth edge, and its single points have its search for lower electronic states. The slab's runs have no spin, and that with the adsorbate was tested for a magnetic state.", "slab": "The slab was cut from the bulk crystal, with 3 trilayers, of which the lowest is held. Its back has split water, which stands in for the crystal below. Its cell has 78 O, 12 H and 36 Ti, and one adsorbate on one side, which is 0.87 per nm².", "search": "The learned potential PET-MAD with D3 and another learned potential proposed poses from 208 starts and 48 further moves. DFT took a few steps in 8 trials, and went on to relax 2. The search was for the whole molecule, and didn't look for its reactions, whose products may lie much lower. Starts were put in contact, so a barrier may lie between the gas and a structure here.", "known_errors": "Against 25 measured energies of small molecules on bare MgO, TiO₂ and ZnO, r²SCAN+rVV10 passed our check. It missed them by 0.12 eV on average (20% of their mean), always binding too strongly, and changes between like cases by 0.08 eV (23%). The other methods' errors in the energies were 9% in rev-vdW-DF2, 17% in RPBE-D3, 24% in HSE06-D3 and 19% in ωB97M-V. None of those adsorbates had Al or Cl, so this case counts as unchecked. In 76 adsorptions of molecules on silicon and, less often, its oxide and nitride, mostly weak ones, the mean differences from our values corrected to CCSD(T) were 8% (0.05 eV) for r²SCAN+rVV10, 10% for rev-vdW-DF2, 12% for ωB97M-V, 15% for RPBE-D3 and 17% for HSE06-D3. In 70 random cases, two searches that were at least as thorough as this one differed by over 0.05 eV in five (by up to 1.2 eV, or about 50%), and in a sixth only one of them found a minimum with the molecule whole. So a lower structure is missed in a few per cent or more. In 25 cases, 1.3 to 2 times the area moved the energy by 0.02 eV on average (1%), and 0.19 at most. In 27 cases on nine crystalline faces, a slab half as thick again moved it by 0.01 eV on average (1%) and 0.08 at most, but on rutile TiO₂(110) the thickness moved it by up to 0.3 eV (12%).", "notes": ["Binding on this face swings with the number of layers. On the bare slab, split water is bound about 0.1 eV (8%) more strongly than the mean for six and seven layers, and NH₃ within 2% of it. The slab's highest filled level lies in its lower half, about 0.3 eV inside the upper half's gap.", "The energies count from a single molecule, but its vapour can be largely dimers or larger clusters, from which it would bind less strongly."], "adsorption_energy_eV": {"r²SCAN+rVV10": -2.61, "rev-vdW-DF2": -2.24, "RPBE-D3": -2.0, "HSE06-D3": -2.83, "ωB97M-V": -2.62}, "agreement": "The 5 functionals agree on the sign. They span 0.83 eV, or 32% of r²SCAN+rVV10's value.", "the_same_from_half_of_Al2Cl6_eV": {"r²SCAN+rVV10": -1.89, "rev-vdW-DF2": -1.61, "RPBE-D3": -1.44, "HSE06-D3": -2.12, "ωB97M-V": -1.94}, "log10_of_the_desorption_rate_per_s": {"about": "Only an estimate, which takes the binding energy for the barrier. Its prefactor of 1e16 per second is assumed, and could be off by two or three powers of ten. Each 0.1 eV of error in the energy is about another, and r²SCAN+rVV10 mostly binds too strongly, so the true rate is probably higher, and may lie outside the range. A reaction may come first.", "150 °C": {"r²SCAN+rVV10": -15, "range_over_the_functionals": [-18, -8]}, "300 °C": {"r²SCAN+rVV10": -7, "range_over_the_functionals": [-9, -2]}}, "in_r²SCAN+rVV10": {"geometry": {"about": "A bond here is a distance within 0.4 Å of the sum of two covalent radii, or 0.3 Å with H.", "binding": "2 of its Cl are each bonded to 1 Ti of the surface; its Al is bonded to 2 O of the surface.", "bonds_to_the_surface": {"adsorbate Cl (which had bonds to 1 Al) to surface Ti (which had bonds to 5 O)": {"ang": [2.42, 2.43], "bond_index_ICOBI": [0.53, 0.53]}, "adsorbate Al (which had bonds to 3 Cl) to surface O (which had bonds to 2 Ti)": {"ang": [1.9, 1.9], "bond_index_ICOBI": [0.43, 0.43]}}, "height_of_its_lowest_Al_over_the_outermost_O_ang": 0.94, "its_most_changed_bonds_free_and_adsorbed_ang": {"Al–Cl": [[2.066, 2.386], [2.066, 2.382], [2.066, 2.105]]}, "angles_free_and_adsorbed_deg": {"at its bonded Al": [[120.0, 120.0, 120.0], [82.4, 102.1, 102.1]]}, "largest_move_in_the_slab_but_for_H_ang": {"Ti": 0.47}, "shortest_distance_to_its_periodic_images_ang": 8.42}, "parts_of_the_energy_eV": {"straining_the_slab": 2.28, "straining_the_adsorbate": 3.13, "joining_the_two_in_those_shapes": -8.02}, "rVV10's_term_within_the_whole_eV": -0.51, "bader_charges_e": {"net_on_the_adsorbate's_atoms": 0.33, "at_its_closest_bonds_before_and_after": {"adsorbate Cl (which had bonds to 1 Al)": [-0.81, -0.69], "surface Ti (which had bonds to 5 O)": [2.33, 2.34], "adsorbate Al (which had bonds to 3 Cl)": [2.44, 2.54], "surface O (which had bonds to 2 Ti)": [-1.04, -1.3]}}, "dipole_of_the_free_adsorbate_debye": 0.0, "shift_of_the_vacuum_level_on_adsorption_eV": 0.99, "vibrations": {"about": "Harmonic and unscaled. The slab is fixed but for atoms bonded to the adsorbate (unless 6.5 or more times as heavy as their partner), so some modes are partly the slab's. The zero-point change is with all of it fixed. The adsorbed list has only modes with over 12% of their kinetic energy on the adsorbate, so it may lack the Al–O stretching against the surface, in which mostly the slab's lighter atom moves. Modes against the surface are rough, and those under 100 cm⁻¹ aren't listed.", "free_per_cm": [626, 624, 385, 200, 146, 145], "adsorbed_per_cm": [549, 507, 466, 444, 415, 359, 327, 278, 242, 228, 222, 204, 172, 171, 119, 114], "change_of_zero_point_energy_on_adsorption_eV": 0.04}, "structure": {"about": "In Å, from the slab's nearest atom, with z along the outward normal.", "cell_ang": [[10.972, 0.0, 0.0], [3.312, 10.46, 0.0], [0.0, 0.0, 31.0]], "adsorbate": ["Al -1.63 0.01 0.97", "Cl -1.42 2.37 1.20", "Cl -1.14 -0.67 2.91", "Cl -3.95 0.52 1.20"], "nearest_atoms_of_the_slab": ["O 0.00 0.00 0.00", "O -2.12 -1.55 0.00", "O -2.14 0.70 -1.18", "Ti -4.08 0.83 -1.20", "Ti -1.68 2.59 -1.20", "Ti -0.88 -1.02 -1.45", "O -4.57 -1.08 -1.23", "O 0.29 2.48 -1.23", "O -6.02 0.94 -1.09", "O -1.20 4.47 -1.09", "O -3.61 2.71 -1.14", "Ti 1.39 0.84 -0.98", "Ti -3.34 -2.62 -0.98", "O -5.98 3.43 0.04", "O -3.59 5.19 0.04", "O 0.23 -2.54 -1.13", "Ti -6.46 -0.89 -1.42", "Ti 0.68 4.34 -1.42"]}}, "orbital_levels_from_the_vacuum_eV": {"about": "A thin slab's edges differ from a thick crystal's, and may be those of either face. An empty level within 1.2 eV of the vacuum is left out.", "r²SCAN+rVV10": {"clean_slab_over_the_whole_zone": {"highest_filled": -7.53, "lowest_empty": -5.3}, "free_adsorbate": {"highest_filled": -8.32, "lowest_empty": -1.8}, "clean_slab_on_the_mesh": {"highest_filled": -7.59, "lowest_empty": -5.22}, "with_the_adsorbate_on_the_mesh": {"highest_filled": -8.1, "lowest_empty": -6.17, "shares_of_those_on_the_adsorbate": [0.95, 0.0]}}, "HSE06": {"clean_slab_over_the_whole_zone": {"highest_filled": -8.26, "lowest_empty": -4.88}, "free_adsorbate": {"highest_filled": -9.01, "lowest_empty": -1.85}, "clean_slab_on_the_mesh": {"highest_filled": -8.33, "lowest_empty": -4.82}, "with_the_adsorbate_on_the_mesh": {"highest_filled": -8.73, "lowest_empty": -5.77, "shares_of_those_on_the_adsorbate": [0.96, 0.0]}}}, "runs_below": "They are those on the slab with its adsorbate, and any that ran out of memory. The references' had like inputs, and are left out with their warnings. The first steps were stopped after six on purpose, which the DFT code can call a failure.", "run_times": ["relaxations with a learned potential, and not DFT (130 atoms): 23 s on one shared H100.", "search for poses with the learned potential PET-MAD-S 1.6.0 and D3 (130 atoms): 1,020 s on 16 vCPUs (AMD EPYC).", "r²SCAN+rVV10 first steps from several poses in the DFT code, 2 runs (130 atoms): 729 to 1,476 s each on 8 vCPUs (AMD EPYC).", "r²SCAN+rVV10 relaxation, 2 runs (130 atoms): 243 to 382 s each on 8 vCPUs (AMD EPYC).", "r²SCAN+rVV10 forces at displaced structures, for vibrations, in the DFT code (130 atoms): 4,263 s on 8 vCPUs (AMD EPYC).", "r²SCAN+rVV10 single point (130 atoms): 525 s on 16 vCPUs (AMD EPYC).", "rev-vdW-DF2 and RPBE single points (130 atoms): 99 s on 8 vCPUs (AMD EPYC).", "HSE06 single point (130 atoms): 33 s on one H200.", "ωB97M-V single point (130 atoms): 75 s on one H200."]}